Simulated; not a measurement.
{"material": "β-Al₀.₂₅In₀.₂₅Ga₁.₅O₃/β-Ga₂O₃ on β-Ga₂O₃(−201)", "family": "junctions of β-Ga₂O₃'s alloys", "design": {"substrate": "beta-Ga2O3", "face": "-201", "first": "beta-Al0.25In0.25Ga1.5O3", "second": "beta-Ga2O3"}, "junction": "β-Al₀.₂₅In₀.₂₅Ga₁.₅O₃/β-Ga₂O₃ on β-Ga₂O₃(−201)", "structure": "β-gallia", "substrate": "β-Ga₂O₃", "face": "(−201)", "method": {"program": "dft", "version": "0.2.0 for most permittivities and relaxations of superlattices", "settings": "PAW at 520 eV. Each layer is relaxed in r²SCAN as a strained bulk crystal. Its band edges are those of a dielectric-dependent hybrid, which is PBE0 with its share of exact exchange set once to the inverse of the layer's electronic permittivity in r²SCAN. r²SCAN adds the shifts from a finer k-mesh and from spin–orbit coupling. The potentials at the atoms of an r²SCAN superlattice line up the two layers, whose middles are held while the interfaces relax, and the barriers are the mean of its two interfaces'."}, "check_against_measurements": {"summary": "The barrier for electrons was compared with 10 measured junctions of β-(Al,Ga)₂O₃ on β-Ga₂O₃ (Bhuiyan et al., 2020, 2021 and 2023; Wakabayashi et al., 2018), each a valence offset from photoemission plus measured gaps, with up to 52% Al, which was rounded to eighths. Its mean error was 0.07 eV in a value and 0.12 eV in a change between two junctions, but nine of the ten come from one laboratory and are uncertain by 0.15 to 0.2 eV, and four are on (100), which isn't offered here since its calculated value depends by up to 0.2 eV on where the alloy's cell is cut. The barrier for holes, on which the type of alignment rests, failed its check, and the face's effect, alloys with In or more Al, other substrates and the gaps are unchecked.", "properties": {"barrier for electrons": {"bar": "met", "least_change_taken_as_resolved": "0.2 eV"}}, "failed": {"barrier for holes": "an error in a change of 0.133 eV, against a bar of 0.06 and 0.125 for predicting no change"}}, "warnings": "An alloy is one small ordered cell, the interfaces are undoped, and the atoms don't vibrate. Whether a layer could be grown, or would relax its strain, separate or take another structure, is untested.", "definitions": "The barrier for electrons is the second layer's conduction edge less the first's, and that for holes is the first's valence edge less the second's. Of the four methods, the last is the result, and the only one that the check against measurements speaks of. The substrate only sets the lattice in the plane. Strain is positive under tension, against a lattice that in an alloy is interpolated linearly between calculated ones.", "barriers_from_the_first_layer_into_the_second_eV": {"r²SCAN": {"electrons": -0.105, "holes": 0.137}, "HSE06": {"electrons": -0.077, "holes": 0.139}, "dielectric-dependent hybrid": {"electrons": -0.099, "holes": 0.099}, "that hybrid with spin–orbit coupling": {"electrons": -0.099, "holes": 0.098}}, "calculated_alignment": "between straddling and staggered, as one barrier is under 0.1 eV", "layers": [{"material": "β-Al₀.₂₅In₀.₂₅Ga₁.₅O₃", "is_an_ordered_model_of_an_alloy": true, "strains_along_the_cell_vectors_in_the_plane_percent": [-1.28, -1.01], "principal_strains_in_the_plane_percent": [-1.28, -1.01], "strain_along_the_growth_percent": 1.0, "mean_bonds_A": {"In–O": 2.131, "Al–O": 1.944, "Ga–O": 2.0, "Ga–O in tetrahedra": 1.842}, "electronic_permittivity_r2scan": 3.69, "share_of_exact_exchange": 0.271, "orbitals_of_the_edges_r2scan": {"valence": {"O 2p": 0.982, "Ga 4p": 0.007, "Ga 3d": 0.006}, "conduction": {"O 2s": 0.305, "O 2p": 0.037, "In 5s": 0.121, "Al 3s": 0.037, "Ga 4s": 0.483, "Ga 4p": 0.015}}, "gap_eV": {"r²SCAN": 2.991, "HSE06": 4.112, "dielectric-dependent hybrid": 5.05, "that hybrid with spin–orbit coupling": 5.051}, "structure_before_relaxing_A": {"symbols": ["O", "O", "O", "O", "O", "O", "O", "O", "O", "O", "O", "O", "In", "Al", "Ga", "Ga", "Ga", "Ga", "Ga", "Ga"], "cell": [[14.736743, 0.0, 0.0], [0.0, 3.039, 0.0], [3.472032, 0.0, 4.743483]], "positions": [[3.302887, 0.0, 1.029336], [10.671259, 1.5195, 1.029336], [13.069028, 0.0, 1.043566], [5.700656, 1.5195, 1.043566], [8.229513, 0.0, 1.257023], [15.597885, 1.5195, 1.257023], [9.979262, 0.0, 3.48646], [2.61089, 1.5195, 3.48646], [5.139747, 0.0, 3.699917], [12.508119, 1.5195, 3.699917], [14.905888, 0.0, 3.714148], [7.537516, 1.5195, 3.714148], [5.031325, 0.0, 0.028461], [12.399697, 1.5195, 0.028461], [13.17745, 0.0, 4.715023], [5.809078, 1.5195, 4.715023], [14.747169, 0.0, 1.826241], [7.378797, 1.5195, 1.826241], [3.461606, 0.0, 2.917242], [10.829978, 1.5195, 2.917242]]}, "structure_after_relaxing_A": {"symbols": ["O", "O", "O", "O", "O", "O", "O", "O", "O", "O", "O", "O", "In", "Al", "Ga", "Ga", "Ga", "Ga", "Ga", "Ga"], "cell": [[14.736743, 0.0, 0.0], [0.0, 3.039, 0.0], [3.438951, 0.0, 4.758218]], "positions": [[3.142966, 0.0, 1.082797], [10.761556, 1.5195, 0.967357], [13.022119, 0.0, 0.982938], [5.770887, 1.5195, 1.218774], [8.31709, 0.0, 1.245027], [15.487959, 1.5195, 1.294077], [10.131412, 0.0, 3.400973], [2.50077, 1.5195, 3.550565], [4.975106, 0.0, 3.77176], [12.589579, 1.5195, 3.683745], [14.933724, 0.0, 3.734277], [7.403017, 1.5195, 3.688176], [5.056869, 0.0, 0.00844], [12.40517, 1.5195, -0.012486], [13.216237, 0.0, 4.727963], [5.628501, 1.5195, 4.768727], [14.64054, 0.0, 1.871549], [7.462175, 1.5195, 1.839308], [3.332753, 0.0, 2.942652], [10.978513, 1.5195, 2.815558]]}}, {"material": "β-Ga₂O₃", "is_an_ordered_model_of_an_alloy": false, "strains_along_the_cell_vectors_in_the_plane_percent": [0.0, 0.0], "principal_strains_in_the_plane_percent": [0.0, 0.0], "strain_along_the_growth_percent": -0.01, "mean_bonds_A": {"Ga–O": 1.998, "Ga–O in tetrahedra": 1.844}, "electronic_permittivity_r2scan": 3.77, "share_of_exact_exchange": 0.265, "orbitals_of_the_edges_r2scan": {"valence": {"O 2p": 0.986, "Ga 4p": 0.005, "Ga 3d": 0.007}, "conduction": {"O 2s": 0.318, "O 2p": 0.009, "Ga 4s": 0.66, "Ga 4p": 0.012}}, "gap_eV": {"r²SCAN": 3.023, "HSE06": 4.173, "dielectric-dependent hybrid": 5.05, "that hybrid with spin–orbit coupling": 5.05}, "structure_before_relaxing_A": {"symbols": ["O", "O", "O", "O", "O", "O", "O", "O", "O", "O", "O", "O", "Ga", "Ga", "Ga", "Ga", "Ga", "Ga", "Ga", "Ga"], "cell": [[14.736743, 0.0, 0.0], [0.0, 3.039, 0.0], [3.426622, 0.0, 4.690708]], "positions": [[3.293034, 0.0, 1.017884], [10.661405, 1.5195, 1.017884], [13.059038, 0.0, 1.031956], [5.690666, 1.5195, 1.031956], [8.21748, 0.0, 1.243038], [15.585851, 1.5195, 1.243038], [9.945886, 0.0, 3.44767], [2.577514, 1.5195, 3.44767], [5.104328, 0.0, 3.658752], [12.4727, 1.5195, 3.658752], [14.870332, 0.0, 3.672824], [7.50196, 1.5195, 3.672824], [5.031053, 0.0, 0.028144], [12.399424, 1.5195, 0.028144], [13.132313, 0.0, 4.662564], [5.763942, 1.5195, 4.662564], [14.729686, 0.0, 1.805923], [7.361314, 1.5195, 1.805923], [3.43368, 0.0, 2.884785], [10.802051, 1.5195, 2.884785]]}, "structure_after_relaxing_A": {"symbols": ["O", "O", "O", "O", "O", "O", "O", "O", "O", "O", "O", "O", "Ga", "Ga", "Ga", "Ga", "Ga", "Ga", "Ga", "Ga"], "cell": [[14.736743, 0.0, 0.0], [0.0, 3.039, 0.0], [3.426225, 0.0, 4.690446]], "positions": [[3.297421, 0.0, 1.017088], [10.665793, 1.5195, 1.017088], [13.067988, 0.0, 1.028597], [5.699616, 1.5195, 1.028597], [8.21696, 0.0, 1.236685], [15.585331, 1.5195, 1.236685], [9.946008, 0.0, 3.453761], [2.577637, 1.5195, 3.453761], [5.09498, 0.0, 3.661849], [12.463352, 1.5195, 3.661849], [14.865547, 0.0, 3.673358], [7.497175, 1.5195, 3.673358], [5.039426, 0.0, 0.014017], [12.407798, 1.5195, 0.014017], [13.123541, 0.0, 4.676429], [5.75517, 1.5195, 4.676429], [14.726074, 0.0, 1.811683], [7.357702, 1.5195, 1.811683], [3.436894, 0.0, 2.878763], [10.805266, 1.5195, 2.878763]]}}], "superlattice": {"thicknesses_A": {"β-Al₀.₂₅In₀.₂₅Ga₁.₅O₃": 14.3, "β-Ga₂O₃": 14.1}, "atoms_held": [1, 4, 7, 10, 13, 16, 19, 22, 25, 28, 31, 34, 37, 40, 43, 46, 49, 52, 55, 58, 61, 64, 67, 70, 73, 76, 79, 82, 85, 88, 91, 94, 97, 100, 103, 106, 109, 112, 115, 118], "structure_before_relaxing_A": {"symbols": ["O", "O", "O", "O", "O", "O", "O", "O", "O", "O", "O", "O", "O", "O", "O", "O", "O", "O", "O", "O", "O", "O", "O", "O", "O", "O", "O", "O", "O", "O", "O", "O", "O", "O", "O", "O", "In", "In", "In", "Al", "Al", "Al", "Ga", "Ga", "Ga", "Ga", "Ga", "Ga", "Ga", "Ga", "Ga", "Ga", "Ga", "Ga", "Ga", "Ga", "Ga", "Ga", "Ga", "Ga", "O", "O", "O", "O", "O", "O", "O", "O", "O", "O", "O", "O", "O", "O", "O", "O", "O", "O", "O", "O", "O", "O", "O", "O", "O", "O", "O", "O", "O", "O", "O", "O", "O", "O", "O", "O", "Ga", "Ga", "Ga", "Ga", "Ga", "Ga", "Ga", "Ga", "Ga", "Ga", "Ga", "Ga", "Ga", "Ga", "Ga", "Ga", "Ga", "Ga", "Ga", "Ga", "Ga", "Ga", "Ga", "Ga"], "cell": [[14.736743, 0.0, 0.0], [0.0, 3.039, 0.0], [5.858785, 0.0, 28.345992]], "positions": [[3.142966, 0.0, 1.082797], [6.581917, 0.0, 5.841015], [10.020868, 0.0, 10.599233], [10.761556, 1.5195, 0.967357], [14.200507, 1.5195, 5.725575], [2.902715, 1.5195, 10.483793], [13.022119, 0.0, 0.982938], [1.724327, 0.0, 5.741156], [5.163278, 0.0, 10.499374], [5.770887, 1.5195, 1.218774], [9.209838, 1.5195, 5.976992], [12.648789, 1.5195, 10.73521], [8.31709, 0.0, 1.245027], [11.756041, 0.0, 6.003245], [15.194992, 0.0, 10.761463], [0.751216, 1.5195, 1.294077], [4.190167, 1.5195, 6.052295], [7.629118, 1.5195, 10.810513], [10.131412, 0.0, 3.400973], [13.570363, 0.0, 8.159191], [17.009314, 0.0, 12.917409], [2.50077, 1.5195, 3.550565], [5.939721, 1.5195, 8.308783], [9.378672, 1.5195, 13.067001], [4.975106, 0.0, 3.77176], [8.414057, 0.0, 8.529978], [11.853008, 0.0, 13.288196], [12.589579, 1.5195, 3.683745], [16.02853, 1.5195, 8.441963], [4.730738, 1.5195, 13.200181], [14.933724, 0.0, 3.734277], [3.635932, 0.0, 8.492495], [7.074883, 0.0, 13.250713], [7.403017, 1.5195, 3.688176], [10.841968, 1.5195, 8.446394], [14.280919, 1.5195, 13.204612], [5.056869, 0.0, 0.00844], [8.49582, 0.0, 4.766658], [11.934771, 0.0, 9.524876], [18.263955, 1.5195, 28.333506], [1.107378, 1.5195, 4.745732], [4.546329, 1.5195, 9.50395], [13.216237, 0.0, 4.727963], [16.655188, 0.0, 9.486181], [5.357396, 0.0, 14.244399], [5.628501, 1.5195, 4.768727], [9.067452, 1.5195, 9.526945], [12.506403, 1.5195, 14.285163], [14.64054, 0.0, 1.871549], [3.342748, 0.0, 6.629767], [6.781699, 0.0, 11.387985], [7.462175, 1.5195, 1.839308], [10.901126, 1.5195, 6.597526], [14.340077, 1.5195, 11.355744], [3.332753, 0.0, 2.942652], [6.771704, 0.0, 7.70087], [10.210655, 0.0, 12.459088], [10.978513, 1.5195, 2.815558], [14.417464, 1.5195, 7.573776], [3.119672, 1.5195, 12.331994], [13.614274, 0.0, 15.291742], [17.040499, 0.0, 19.982188], [5.729981, 0.0, 24.672634], [6.245903, 1.5195, 15.291742], [9.672128, 1.5195, 19.982188], [13.098353, 1.5195, 24.672634], [8.648098, 0.0, 15.303251], [12.074323, 0.0, 19.993697], [15.500548, 0.0, 24.684143], [16.016469, 1.5195, 15.303251], [4.705951, 1.5195, 19.993697], [8.132176, 1.5195, 24.684143], [3.79707, 0.0, 15.511339], [7.223295, 0.0, 20.201785], [10.64952, 0.0, 24.892231], [11.165441, 1.5195, 15.511339], [14.591666, 1.5195, 20.201785], [18.017891, 1.5195, 24.892231], [5.526118, 0.0, 17.728415], [8.952343, 0.0, 22.418861], [12.378568, 0.0, 27.109307], [12.89449, 1.5195, 17.728415], [16.320715, 1.5195, 22.418861], [19.74694, 1.5195, 27.109307], [15.411833, 0.0, 17.936503], [18.838058, 0.0, 22.626949], [7.52754, 0.0, 27.317395], [8.043462, 1.5195, 17.936503], [11.469687, 1.5195, 22.626949], [14.895912, 1.5195, 27.317395], [10.445657, 0.0, 17.948012], [13.871882, 0.0, 22.638458], [17.298107, 0.0, 27.328904], [17.814028, 1.5195, 17.948012], [6.50351, 1.5195, 22.638458], [9.929735, 1.5195, 27.328904], [15.356279, 0.0, 14.288671], [4.045761, 0.0, 18.979117], [7.471986, 0.0, 23.669563], [7.987908, 1.5195, 14.288671], [11.414133, 1.5195, 18.979117], [14.840358, 1.5195, 23.669563], [8.703651, 0.0, 18.951083], [12.129876, 0.0, 23.641529], [15.556101, 0.0, 28.331975], [16.072023, 1.5195, 18.951083], [19.498248, 1.5195, 23.641529], [8.18773, 1.5195, 28.331975], [10.306184, 0.0, 16.086337], [13.732409, 0.0, 20.776783], [17.158634, 0.0, 25.467229], [17.674555, 1.5195, 16.086337], [6.364037, 1.5195, 20.776783], [9.790262, 1.5195, 25.467229], [13.753747, 0.0, 17.153417], [17.179972, 0.0, 21.843863], [5.869454, 0.0, 26.534309], [6.385376, 1.5195, 17.153417], [9.811601, 1.5195, 21.843863], [13.237826, 1.5195, 26.534309]]}, "structure_after_relaxing_A": {"symbols": ["O", "O", "O", "O", "O", "O", "O", "O", "O", "O", "O", "O", "O", "O", "O", "O", "O", "O", "O", "O", "O", "O", "O", "O", "O", "O", "O", "O", "O", "O", "O", "O", "O", "O", "O", "O", "In", "In", "In", "Al", "Al", "Al", "Ga", "Ga", "Ga", "Ga", "Ga", "Ga", "Ga", "Ga", "Ga", "Ga", "Ga", "Ga", "Ga", "Ga", "Ga", "Ga", "Ga", "Ga", "O", "O", "O", "O", "O", "O", "O", "O", "O", "O", "O", "O", "O", "O", "O", "O", "O", "O", "O", "O", "O", "O", "O", "O", "O", "O", "O", "O", "O", "O", "O", "O", "O", "O", "O", "O", "Ga", "Ga", "Ga", "Ga", "Ga", "Ga", "Ga", "Ga", "Ga", "Ga", "Ga", "Ga", "Ga", "Ga", "Ga", "Ga", "Ga", "Ga", "Ga", "Ga", "Ga", "Ga", "Ga", "Ga"], "cell": [[14.736743, 0.0, 0.0], [0.0, 3.039, 0.0], [5.858785, 0.0, 28.345992]], "positions": [[3.143454, 0.0, 1.107279], [6.581917, 0.0, 5.841015], [10.033822, 0.0, 10.588286], [10.786305, 1.5195, 0.979167], [14.200507, 1.5195, 5.725575], [2.888455, 1.5195, 10.517948], [13.047844, 0.0, 0.98765], [1.724327, 0.0, 5.741156], [5.167594, 0.0, 10.482901], [5.762513, 1.5195, 1.225429], [9.209838, 1.5195, 5.976992], [12.668784, 1.5195, 10.751476], [8.327722, 0.0, 1.268394], [11.756041, 0.0, 6.003245], [15.187771, -0.0, 10.744129], [0.756892, 1.5195, 1.29878], [4.190167, 1.5195, 6.052295], [7.637301, 1.5195, 10.818737], [10.140677, 0.0, 3.411153], [13.570363, 0.0, 8.159191], [16.843442, -0.0, 12.976415], [2.501093, 1.5195, 3.556507], [5.939721, 1.5195, 8.308783], [9.437346, 1.5195, 13.037881], [4.983531, 0.0, 3.778177], [8.414057, 0.0, 8.529978], [11.939377, 0.0, 13.245487], [12.60161, 1.5195, 3.68404], [16.02853, 1.5195, 8.441963], [4.613829, 1.5195, 13.211017], [14.939188, 0.0, 3.740548], [3.635932, 0.0, 8.492495], [6.983791, -0.0, 13.240144], [7.402885, 1.5195, 3.691536], [10.841968, 1.5195, 8.446394], [14.413658, 1.5195, 13.242495], [5.039793, -0.0, 0.015788], [8.49582, 0.0, 4.766658], [11.948506, 0.0, 9.532845], [18.292826, 1.5195, 28.348542], [1.107378, 1.5195, 4.745732], [4.544193, 1.5195, 9.518597], [13.217922, 0.0, 4.737285], [16.655188, 0.0, 9.486181], [5.26525, -0.0, 14.24313], [5.63509, 1.5195, 4.77818], [9.067452, 1.5195, 9.526945], [12.62716, 1.5195, 14.225685], [14.653931, 0.0, 1.887683], [3.342748, 0.0, 6.629767], [6.775702, -0.0, 11.371472], [7.456973, 1.5195, 1.842457], [10.901126, 1.5195, 6.597526], [14.365805, 1.5195, 11.384531], [3.341448, 0.0, 2.964723], [6.771704, 0.0, 7.70087], [10.275156, 0.0, 12.441929], [10.985142, 1.5195, 2.829825], [14.417464, 1.5195, 7.573776], [2.974411, 1.5195, 12.39097], [13.616307, 0.0, 15.264476], [17.040499, 0.0, 19.982188], [5.715248, -0.0, 24.683161], [6.225633, 1.5195, 15.283712], [9.672128, 1.5195, 19.982188], [13.113377, 1.5195, 24.640029], [8.625654, -0.0, 15.296677], [12.074323, 0.0, 19.993697], [15.493867, -0.0, 24.700856], [16.03134, 1.5195, 15.280432], [4.705951, 1.5195, 19.993697], [8.113122, 1.5195, 24.667245], [3.792626, -0.0, 15.494577], [7.223295, 0.0, 20.201785], [10.658028, 0.0, 24.911984], [11.160398, 1.5195, 15.51228], [14.591666, 1.5195, 20.201785], [18.007106, 1.5195, 24.883059], [5.519956, -0.0, 17.723664], [8.952343, 0.0, 22.418861], [12.557587, 0.0, 27.053884], [12.89637, 1.5195, 17.723263], [16.320715, 1.5195, 22.418861], [19.684866, 1.5195, 27.13635], [15.404197, -0.0, 17.92732], [18.838058, 0.0, 22.626949], [7.432403, -0.0, 27.368166], [8.033801, 1.5195, 17.937324], [11.469687, 1.5195, 22.626949], [15.020541, 1.5195, 27.311649], [10.44059, -0.0, 17.943018], [13.871882, 0.0, 22.638458], [17.388858, 0.0, 27.340142], [17.811142, 1.5195, 17.943122], [6.50351, 1.5195, 22.638458], [9.78705, 1.5195, 27.28868], [15.37103, 0.0, 14.268719], [4.045761, 0.0, 18.979117], [7.457778, -0.0, 23.659537], [7.961914, 1.5195, 14.273526], [11.414133, 1.5195, 18.979117], [14.845405, 1.5195, 23.652122], [8.703422, -0.0, 18.942342], [12.129876, 0.0, 23.641529], [15.65296, 0.0, 28.338468], [16.064978, 1.5195, 18.93955], [19.498248, 1.5195, 23.641529], [8.065058, 1.5195, 28.389675], [10.292374, -0.0, 16.071225], [13.732409, 0.0, 20.776783], [17.161457, 0.0, 25.484052], [17.679042, 1.5195, 16.079667], [6.364037, 1.5195, 20.776783], [9.764137, 1.5195, 25.434345], [13.745129, -0.0, 17.128691], [17.179972, 0.0, 21.843863], [5.801285, -0.0, 26.550805], [6.37981, 1.5195, 17.14277], [9.811601, 1.5195, 21.843863], [13.39525, 1.5195, 26.474211]]}}, "run_times": ["r²SCAN relaxation of a strained layer in the DFT code (20 atoms): 108 s on 16 vCPUs (Intel Xeon).", "r²SCAN bands and permittivity of a strained layer in the DFT code (20 atoms): 97 s on 16 vCPUs (Intel Xeon).", "r²SCAN, HSE06, dielectric-dependent hybrid and spin–orbit levels of a strained layer in the DFT code (20 atoms): 80 s on 16 vCPUs (Intel Xeon).", "r²SCAN relaxation of a strained layer in the DFT code (20 atoms): 19 s on 16 vCPUs (AMD EPYC).", "r²SCAN bands and permittivity of a strained layer in the DFT code (20 atoms): 196 s on 16 vCPUs (AMD EPYC).", "r²SCAN, HSE06, dielectric-dependent hybrid and spin–orbit levels of a strained layer in the DFT code (20 atoms): 56 s on 16 vCPUs (Intel Xeon).", "r²SCAN relaxation of the superlattice (120 atoms): 57 s on 16 vCPUs (AMD EPYC)."]}